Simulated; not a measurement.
{"formula": "CsGdS2", "space_group": "R-3m", "property": "relaxed structure and formation energy", "method": {"name": "r²SCAN+rVV10", "program": "dft", "known_error": "On compounds with a large volume per atom in our tests, it missed measured formation enthalpies by 0.06 eV per atom and volumes by 1.7% on average. Its competing phases and elements may have used any of our builds. Put on one zero, their energies agreed within 0.13 meV per atom in nine of ten, but about one magnetic run in fifty ended in another state."}, "notes": ["A learned potential took the relaxation's first steps, and DFT finished it. No distortion of lower symmetry was looked for, except any that an order of spins or orbitals brings, so the crystal may be unstable against one.", "The hull is built from a list of measured and predicted phases of these elements, in the same method. Most of those were relaxed by a learned potential and then loosely by DFT, which in a few left the potential's cell as it was.", "Its gap is called direct or indirect in the zone of the magnetic cell, which is twice as large as the crystal's primitive cell and folds its bands.", "The gap in r²SCAN+rVV10 is typically 20 to 30% too narrow, by our tests.", "r²SCAN+rVV10 can choose the wrong magnetic order, or give one to a crystal that really has none."], "structure": {"cell": {"a": 4.106, "c": 24.085}, "sites": [["Cs", "3a", 0, 0, 0], ["Gd", "3b", 0, 0, 0.5], ["S", "6c", 0, 0, 0.2281]], "relaxed_in": "r²SCAN+rVV10", "before_relaxation": {"source": "a measured one from the Crystallography Open Database", "space_group": "R-3m", "cell": {"a": 4.117, "c": 24.041}, "sites": [["Cs", "3a", 0, 0, 0], ["Gd", "3b", 0, 0, 0.5], ["S", "6c", 0, 0, 0.2336]]}}, "values": {"formation_energy_eV_per_atom": -2.137, "energy_above_hull_meV_per_atom": 0, "cohesive_energy_eV_per_atom": 4.94, "band_gap_eV": 2.46, "gap_is_direct": false, "least_direct_gap_eV": 2.54, "density_g_per_cm3": 5.02, "volume_Å3_per_atom": 29.3, "magnetic_order": "antiferromagnetic", "kind_of_order_is_decided_in_this_method": true, "net_moment_μB_per_formula_unit": 0.0, "dimensions_of_bonding": 3, "is_polar": false, "nearest_neighbours_Å": {"Gd–S": 2.79, "Cs–S": 3.47}, "neighbours": {"Cs": "6 S at 3.47 Å", "Gd": "6 S at 2.79 Å [GdS₆ octahedron, angles 85 to 95°]", "S": "3 Gd at 2.79 Å and 3 Cs at 3.47 Å"}, "lowest_mixture_of_other_formulas": [{"formula": "Gd2S3", "space_group": "Pnma", "share_of_atoms": 0.625, "formation_energy_eV_per_atom": -2.392, "structure_is_from": "the Materials Project"}, {"formula": "Cs2S", "space_group": "Pnma", "share_of_atoms": 0.375, "formation_energy_eV_per_atom": -1.279, "structure_is_from": "the Materials Project"}], "energy_above_that_mixture_meV_per_atom": -162}, "measured": ["Measured at 293 K: a = 4.117 Å and c = 24.041 Å (Delacotte et al., Chemistry of Materials, 2022; COD 4004081). The relaxed volume is 0.3% smaller. In the measured cell, the relaxed fractional coordinates put every atom within 0.14 Å of its measured place.", "Measured: volume 29.41 Å³/atom (293 K, diffraction)."], "notes_on_the_results": {"notes": ["Through its 6 S, Gd shares edges with 6 Gd. That count leaves out Cs.", "The formation energy is relative to bcc Cs, ferromagnetic hcp Gd and orthorhombic S₈.", "Another structure of this formula, a measured one (COD 4004082) in space group P6_3/mmc, lies 2 meV per atom below the crystal, which counts as a tie, and has nearly the same volume.", "The relaxed crystal is itself among the listed phases, one from the Materials Project, and the Materials Project or the COD lists a sample in its space group."]}, "run_times": {"relaxation_and_ground_state": ["r²SCAN+rVV10 single point, 9 runs (spin-polarised): from 5 s (8 atoms, 49 k-points, light settings) to 9 s (4 atoms, 392 k-points) on 4 vCPUs (AMD EPYC), summing to 61 s.", "r²SCAN+rVV10 single point, 2 runs (spin-polarised): 9 s (16 atoms, 36 k-points, light settings) and 9 s (8 atoms, 196 k-points) on 16 vCPUs (AMD EPYC).", "r²SCAN+rVV10 relaxation (4 atoms, 100 k-points, spin-polarised, 4 steps): 9 s on 4 vCPUs (AMD EPYC).", "r²SCAN+rVV10 single point with band energies, 2 runs (8 atoms, 196 k-points, spin-polarised): 11 s (bands at 25 k-points) and 27 s (bands at 88 k-points) on 16 vCPUs (AMD EPYC).", "Together these used 20 vCPU-minutes."]}}